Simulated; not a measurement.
{"reaction": "Sn(NEt2)4 → SnH(NEt2)3 + EtN=CHMe", "what": "β-Hydride elimination from NEt2 in tetrakis(diethylamido)tin, in the gas", "ligands": {"NEt2": "diethylamido"}, "about": "Each species is calculated as one uncharged molecule in vacuum, in its lowest form found, whatever its form in a real solid, liquid or vapour. Molecules are chosen to fill series, and some have never been made.", "series": ["β-Hydride elimination from NEt2 in M(NEt2)4, in the gas", "β-Hydride elimination from X in SnX4, in the gas", "β-Hydride elimination from NEt2 in Sn(NEt2)Z3, in the gas"], "method": {"program": "The DFT code, in Gaussian basis sets, with all electrons and scalar relativity (X2C).", "structures": "Shapes, conformers and spins were searched with the learned potential OrbMol-v2. The lowest few of each spin were then relaxed in PBE0-D3(BJ), which also gave the harmonic vibrations. That used x2c-TZVPPall on C and H, and the energies' basis on other atoms.", "energies": "Single points on those structures, each with a search for lower electronic states, in x2c-TZVPPall (quadruple zeta from K on) with added diffuse functions, and with no counterpoise correction. Open shells are unrestricted, and so is a singlet where that lowers it. Each species has the spin that is lowest in ωB97M-V, which is the main method. ωB97M(2) is a double hybrid.", "thermal_terms": "An ideal gas at 1 bar, of rigid rotors with PBE0-D3(BJ)'s unscaled harmonic vibrations. The entropy of modes under about 100 cm⁻¹ is damped by Grimme's formula. Only one conformer counts, so entropies and free energies of floppy molecules are rough. All the methods share these terms, and the spin–orbit shift.", "charges_and_bond_orders": "Intrinsic charges and spin populations come from the DFT code's own form of intrinsic atomic orbitals, and bond orders are Wiberg–Mayer indices in similar orbitals.", "spin_orbit_coupling": "Its shift is that of self-consistent two-component PBE0, in a triple-zeta basis with spin–orbit core potentials on heavy atoms. A light degenerate radical has its first-order lowering instead, and a free F, Cl or Br atom has its hydride's shift plus that lowering (an atom's from the DFT code's built-in PBE atom)."}, "check_against_measurements": "This kind of step is unchecked, as the check had no such case. On 16 measured enthalpies of reductive elimination (of H2, CH4, SiH4 or a halogen, mostly from groups 13 and 14), ωB97M-V is off by a mean of 11 kJ/mol (3.7%), and passes the marks that were set beforehand.", "check_of_the_search": "Of 139 random reactions that were searched again, with 2.5 times the effort and other random starts, 0 of 263 species and 2 of 32 saddles came out over 4 kJ/mol lower. The largest fall in a barrier was 41 kJ/mol (13%). The reaction enthalpies moved by a mean of 0.1 kJ/mol (0.04%). That leaves out 1 whose repeat hadn't ended.", "products_less_reactants": {"enthalpy_at_298_K_kJ_per_mol": {"ωB97M-V": 79.0, "PBE0-D3(BJ)": 81.4, "r²SCAN-D4": 74.1, "ωB97M(2)": 78.4}, "agreement": "The 4 values agree on its sign. They span 7 kJ/mol, or 9% of ωB97M-V's.", "its_parts_kJ_per_mol": {"ωB97M-V electronic energy": 98.7, "spin–orbit shift": -0.1, "PBE0-D3(BJ) zero-point energy": -21.4, "heating to 298 K": 1.8}, "PBE0-D3(BJ)_entropy_at_298_K_J_per_mol_K": 207, "ωB97M-V_Gibbs_energy_at_1_bar_kJ_per_mol": {"298 K": 17, "500 K": -25, "700 K": -67}, "D3(BJ)_dispersion's_part_of_PBE0's_value_kJ_per_mol": 39.0}, "barrier": {"path": "One step, in the reactant's spin, in which a hydrogen moves from the ligand's β carbon to the centre, through a four-membered ring. No other mechanism was searched, and one may be faster.", "search": "It's the lowest found in 48 tries with the learned potential OrbMol-v2, refined in PBE0-D3(BJ). Only the potential's own saddle, which lies close by, was followed downhill to both sides.", "check_against_measurements": "This reaction counts as unchecked, as the check had too few cases like it. A check on 9 measured activation energies (of β-hydride elimination from alkyls of B, Al and Ga, and of the decay of SiH4, Si2H6 and GeH4) missed its marks, as only 5 gave a saddle in PBE0. With ωB97M-V added for such saddles, 9 of the same cases give one, and ωB97M-V is off by a mean of 10 kJ/mol (6.3%), and most on Si2H6, whose saddle lies under its products. Its changes between like molecules are 83% off, and too few are clear for a verdict.", "from_the_separate_reactants_to_the_saddle_without_tunnelling": {"enthalpy_at_298_K_kJ_per_mol": {"ωB97M-V": 214.6, "PBE0-D3(BJ)": 204.9, "r²SCAN-D4": 185.6, "ωB97M(2)": 212.2}, "agreement": "The 4 values agree on its sign. They span 29 kJ/mol, or 14% of ωB97M-V's.", "its_parts_kJ_per_mol": {"ωB97M-V electronic energy": 233.5, "spin–orbit shift": 0.1, "PBE0-D3(BJ) zero-point energy": -18.6, "heating to 298 K": -0.3}, "PBE0-D3(BJ)_entropy_at_298_K_J_per_mol_K": -2, "ωB97M-V_Gibbs_energy_at_1_bar_kJ_per_mol": {"298 K": 215, "500 K": 216, "700 K": 216}, "D3(BJ)_dispersion's_part_of_PBE0's_value_kJ_per_mol": 5.7}, "saddle_in_PBE0-D3(BJ)": {"imaginary_wavenumber_cm⁻¹": 760, "breaking": [{"bond": "C–H", "length_Å": 1.783, "order": 0.26}, {"bond": "Sn–N", "length_Å": 2.227, "order": 0.41}], "forming": [{"bond": "Sn–H", "length_Å": 1.987, "order": 0.38}], "moving_hydrogen's_intrinsic_charge_e": -0.27, "centre's_intrinsic_charge_e": 1.38, "atoms_Å": "Sn 0.000 0.000 0.000; C -0.556 1.729 -3.499; C -0.373 0.616 -2.529; N -1.315 0.048 -1.796; C -2.601 0.697 -1.623; C -3.561 0.440 -2.771; H 0.401 2.213 -3.689; H -1.273 2.472 -3.154; H -0.920 1.314 -4.444; H 0.497 -0.008 -2.714; H 0.652 1.372 -1.282; H -2.483 1.779 -1.462; H -3.036 0.297 -0.705; H -3.199 0.867 -3.707; H -4.538 0.879 -2.556; H -3.692 -0.632 -2.921; C 2.648 -1.706 1.802; C 2.020 -2.145 0.486; N 1.688 -1.062 -0.418; C 2.811 -0.475 -1.110; C 3.276 -1.305 -2.299; H 2.907 -2.569 2.421; H 3.559 -1.125 1.641; H 1.952 -1.083 2.369; H 1.114 -2.716 0.699; H 2.696 -2.840 -0.027; H 2.520 0.520 -1.462; H 3.662 -0.313 -0.431; H 3.597 -2.302 -1.993; H 4.119 -0.824 -2.801; H 2.467 -1.428 -3.022; C -2.432 -1.829 3.022; C -1.094 -1.584 2.339; N -1.164 -1.424 0.904; C -1.462 -2.630 0.159; C -2.923 -2.795 -0.239; H -2.307 -1.850 4.108; H -2.867 -2.784 2.723; H -3.145 -1.040 2.773; H -0.649 -0.679 2.763; H -0.415 -2.413 2.608; H -0.863 -2.661 -0.758; H -1.149 -3.507 0.747; H -3.583 -2.780 0.629; H -3.227 -1.987 -0.905; H -3.073 -3.741 -0.767; C -1.933 2.103 3.161; C -1.730 1.761 1.692; N -0.342 1.490 1.364; C 0.477 2.681 1.258; C 1.951 2.375 1.415; H -2.991 2.285 3.365; H -1.382 2.999 3.453; H -1.597 1.280 3.792; H -2.320 0.870 1.463; H -2.138 2.575 1.070; H 0.312 3.211 0.306; H 0.174 3.374 2.050; H 2.544 3.289 1.357; H 2.304 1.708 0.624; H 2.142 1.892 2.375"}}, "rates": {"method": "Transition-state theory for this one path, with no tunnelling or recrossing. It's capped where the step or its reverse would outrun the collisions of hard spheres 5 Å across. It's the forward rate alone, in the high-pressure limit, so a small molecule at a reactor's pressure can be far slower, and a surface far faster. The rates aren't checked against measurements, and an error of 10 kJ/mol changes one 8-fold at 300 °C. The methods share their entropies, whose error can be tenfold too, and isn't in the spread.", "200 °C": {"log10_of_the_rate_per_s": {"ωB97M-V": -10.8, "PBE0-D3(BJ)": -9.7, "r²SCAN-D4": -7.6, "ωB97M(2)": -10.5}, "spread_across_methods_in_powers_of_ten": 3.2, "in_ωB97M-V": {"set_by": "the saddle", "ΔH_kJ_per_mol": 215, "log10_of_the_prefactor_of_exp(−ΔH/RT)_per_s": 12.9}}, "300 °C": {"log10_of_the_rate_per_s": {"ωB97M-V": -6.6, "PBE0-D3(BJ)": -5.7, "r²SCAN-D4": -3.9, "ωB97M(2)": -6.4}, "spread_across_methods_in_powers_of_ten": 2.6, "in_ωB97M-V": {"set_by": "the saddle", "ΔH_kJ_per_mol": 215, "log10_of_the_prefactor_of_exp(−ΔH/RT)_per_s": 13.0}}, "400 °C": {"log10_of_the_rate_per_s": {"ωB97M-V": -3.6, "PBE0-D3(BJ)": -2.9, "r²SCAN-D4": -1.4, "ωB97M(2)": -3.4}, "spread_across_methods_in_powers_of_ten": 2.3, "in_ωB97M-V": {"set_by": "the saddle", "ΔH_kJ_per_mol": 215, "log10_of_the_prefactor_of_exp(−ΔH/RT)_per_s": 13.1}}}, "species": [{"species": "Sn(NEt2)4", "name": "tetrakis(diethylamido)tin", "formula": "C16H40N4Sn", "spin": "singlet", "starts_relaxed": {"by the learned potential": 68, "by DFT, until clearly higher": 2}, "in_PBE0-D3(BJ)": {"bonds_to_the_centre": [{"ligand": "NEt2", "count": 3, "distances_Å": {"Sn–N": 2.021}, "bond_order": 0.8, "relaxed_force_constant_N_per_m": 277, "ligand's_intrinsic_charge_e": -0.36}, {"ligand": "NEt2", "count": 1, "distances_Å": {"Sn–N": 2.047}, "bond_order": 0.76, "relaxed_force_constant_N_per_m": 237, "ligand's_intrinsic_charge_e": -0.35}], "angles_degrees": {"N–Sn–N": [103, 106, 109, 114, 116]}, "centre's_charge_e": {"intrinsic": 1.44, "Bader": 2.17}, "dipole_moment_D": 0.48, "highest_filled_level_eV": -5.66, "orbital_gap_eV": 5.44, "zero_point_energy_kJ_per_mol": 1459.1, "entropy_at_298_K_J_per_mol_K": 787, "strongest_harmonic_infrared_bands_[cm⁻¹,km/mol]": [[1046, 140], [1238, 170], [2948, 169], [3115, 162], [3122, 192]], "atoms_Å": "Sn 0.000 0.000 0.000; C 0.001 1.884 -3.501; C 0.044 0.453 -2.985; N -0.808 0.178 -1.844; C -2.204 0.529 -1.992; C -2.910 -0.237 -3.099; H 0.720 2.011 -4.313; H 0.250 2.595 -2.711; H -0.983 2.149 -3.892; H -0.206 -0.227 -3.812; H 1.071 0.212 -2.700; H -2.340 1.608 -2.164; H -2.714 0.319 -1.048; H -2.491 -0.004 -4.080; H -3.971 0.021 -3.124; H -2.819 -1.314 -2.945; C 1.844 -3.182 -0.256; C 1.970 -1.922 -1.103; N 1.871 -0.664 -0.385; C 2.956 -0.370 0.529; C 4.256 -0.018 -0.179; H 1.939 -4.073 -0.881; H 2.620 -3.235 0.510; H 0.872 -3.213 0.241; H 1.189 -1.937 -1.870; H 2.920 -1.950 -1.653; H 2.656 0.473 1.156; H 3.146 -1.202 1.223; H 4.624 -0.847 -0.787; H 5.033 0.224 0.549; H 4.115 0.843 -0.835; C 0.415 -1.337 2.908; C -0.976 -1.643 2.391; N -1.145 -1.341 0.990; C -2.193 -2.079 0.328; C -3.603 -1.741 0.795; H 0.480 -1.547 3.977; H 0.680 -0.283 2.772; H 1.164 -1.940 2.393; H -1.172 -2.716 2.535; H -1.715 -1.121 3.020; H -2.114 -1.911 -0.749; H -2.027 -3.158 0.478; H -3.732 -1.956 1.857; H -3.823 -0.682 0.643; H -4.343 -2.326 0.244; C 1.825 2.867 -0.292; C 0.456 2.939 0.351; N 0.113 1.733 1.084; C -0.937 1.947 2.064; C -2.298 2.352 1.514; H 2.028 3.777 -0.861; H 1.905 2.023 -0.982; H 2.602 2.750 0.464; H 0.444 3.772 1.067; H -0.288 3.198 -0.419; H -1.057 1.039 2.659; H -0.590 2.723 2.761; H -3.009 2.512 2.328; H -2.702 1.571 0.867; H -2.242 3.275 0.935"}}, {"species": "SnH(NEt2)3", "name": "tris(diethylamido)hydridotin", "formula": "C12H31N3Sn", "spin": "singlet", "starts_relaxed": {"by the learned potential": 52, "by DFT, until clearly higher": 2}, "in_PBE0-D3(BJ)": {"bonds_to_the_centre": [{"ligand": "H", "count": 1, "distances_Å": {"Sn–H": 1.702}, "bond_order": 0.89, "relaxed_force_constant_N_per_m": 224, "ligand's_intrinsic_charge_e": -0.15}, {"ligand": "NEt2", "count": 3, "distances_Å": {"Sn–N": 2.03}, "bond_order": 0.79, "relaxed_force_constant_N_per_m": 261, "ligand's_intrinsic_charge_e": -0.36}], "angles_degrees": {"H–Sn–N": [112], "N–Sn–N": [107]}, "centre's_charge_e": {"intrinsic": 1.25, "Bader": 2.01}, "dipole_moment_D": 0.1, "highest_filled_level_eV": -5.87, "orbital_gap_eV": 5.67, "zero_point_energy_kJ_per_mol": 1109.6, "entropy_at_298_K_J_per_mol_K": 663, "strongest_harmonic_infrared_bands_[cm⁻¹,km/mol]": [[1196, 166], [1237, 195], [2924, 252], [2942, 219], [3129, 160]], "atoms_Å": "Sn 0.000 0.000 0.000; H 0.041 1.159 1.245; C 3.476 -0.547 -2.237; C 2.155 -1.121 -1.744; N 1.842 -0.764 -0.376; C 2.588 -1.514 0.608; C 2.238 -1.137 2.031; H 3.457 0.543 -2.189; H 3.663 -0.844 -3.271; H 4.317 -0.896 -1.636; H 1.355 -0.759 -2.396; H 2.173 -2.218 -1.863; H 3.663 -1.350 0.459; H 2.430 -2.600 0.475; H 2.842 -1.709 2.737; H 1.188 -1.350 2.255; H 2.420 -0.075 2.212; C 0.824 2.727 -1.525; C 0.003 1.846 -2.441; N -0.687 0.787 -1.740; C -1.468 -0.073 -2.604; C -2.783 0.548 -3.054; H 0.199 3.187 -0.757; H 1.618 2.159 -1.029; H 1.304 3.525 -2.093; H -0.727 2.476 -2.966; H 0.661 1.432 -3.226; H -0.883 -0.362 -3.494; H -1.688 -1.003 -2.072; H -3.333 -0.141 -3.700; H -3.407 0.783 -2.190; H -2.623 1.470 -3.615; C -3.010 -0.029 1.171; C -2.630 -1.408 0.678; N -1.209 -1.562 0.465; C -0.828 -2.874 -0.014; C -0.832 -3.943 1.070; H -2.504 0.207 2.110; H -4.085 0.033 1.341; H -2.753 0.743 0.438; H -3.191 -1.626 -0.248; H -2.974 -2.146 1.415; H 0.177 -2.817 -0.442; H -1.492 -3.193 -0.836; H -1.820 -4.062 1.517; H -0.132 -3.679 1.865; H -0.537 -4.911 0.657"}}, {"species": "EtN=CHMe", "name": "N-ethylethanimine", "formula": "C4H9N", "smiles": "CC=NCC", "spin": "singlet"}], "run_times": ["search over shapes, conformers and spins, with the learned potential OrbMol-v2, 3 runs (14 to 61 atoms): 39 to 1,665 s each on 4 vCPUs (AMD EPYC).", "PBE0-D3(BJ) relaxations and vibrations, in the DFT code (61 atoms): 1,316 s on 32 vCPUs (Intel Xeon).", "single points in four functionals, with PBE0's charges and bond orders, in the DFT code, 2 runs (61 atoms): 412 to 513 s each on 32 vCPUs (AMD EPYC).", "PBE0-D3(BJ) relaxations and vibrations, in the DFT code (47 atoms): 1,038 s on 16 vCPUs (AMD EPYC).", "single points in four functionals, with PBE0's charges and bond orders, in the DFT code (47 atoms): 518 s on 16 vCPUs (AMD EPYC).", "PBE0-D3(BJ) relaxations and vibrations, in the DFT code (14 atoms): 23 s on 4 vCPUs (AMD EPYC).", "single points in four functionals, with PBE0's charges and bond orders, in the DFT code (14 atoms): 47 s on 4 vCPUs (AMD EPYC).", "PBE0 single points without and with spin–orbit coupling, in the DFT code, 2 runs (61 atoms): 43 to 45 s each on 32 vCPUs (AMD EPYC, Intel Xeon).", "PBE0 single points without and with spin–orbit coupling, in the DFT code (47 atoms): 40 s on 16 vCPUs (AMD EPYC).", "PBE0 single points without and with spin–orbit coupling, in the DFT code (14 atoms): 5 s on 4 vCPUs (AMD EPYC).", "search for the saddle point, with the learned potential OrbMol-v2 (61 atoms): 6,228 s on 4 vCPUs (AMD EPYC).", "PBE0-D3(BJ) saddle search and vibrations, in the DFT code (61 atoms): 773 s on 32 vCPUs (AMD EPYC)."]}